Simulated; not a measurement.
{"series": "Quadrupole couplings: added H atoms in amorphous In–Ga–Zn oxides in which Zn is 1/2 of the cations", "what_changes": "how much of the rest is Ga, in place of In, and the rate of cooling where the members' names differ in it", "about": "These values are gathered from the members' own records, and the series may have further members that aren't given here. A pair of members is compared in the methods that have both. The methods disagree on it if two put it in opposite orders, each by more than any stated margin, and it's otherwise too close to tell if one is within that margin. Signs are counted likewise. A percentage is null where the mean size is within the margin. Agreement between methods doesn't show that they're right.", "quantities": [{"quantity": "the mean over a film of the size of ²H's C_Q at a hydroxyl's H at charge +1, in MHz", "methods_and_checks": ["Plane-wave PAW DFT in VASP 6.6.1, with the potentials In_d, Ga_d_GW, Zn, O and H, at 450 eV, in a periodic amorphous cell of about 72 metal atoms, made self-consistent at the one k-point (¼, ¼, ¼). Each run begins with a rough one in PBEsol, which in a charged cell gives a BRMIX warning, as it starts from neutral atoms. Every run is a single point at a structure that r²SCAN relaxed in our DFT code, in a cell that a learned potential had quenched. A defect's structure is a minimum from a search about one site. It needn't be the lowest there, nor its charge the stable one. The cell has one defect for about 100 O, and a uniform background cancels any charge. Its O are matched to the perfect film's by the least movement, which also names any vacant site, and a distance from the defect is from the nearest of that site and its H. r²SCAN and LAK are meta-GGAs, and HSE06 is a screened hybrid. A quadrupole coupling, as NMR sees it, is C_Q = eQV_zz/h, where V_zz is the largest principal value in size of the electric field gradient at the nucleus, with the atoms at rest and no spin. η is that tensor's asymmetry, from 0 to 1, and near 1 the sign of C_Q means little. Q is 2.85783 for ²H, −25.58 for ¹⁷O, 772 for ¹¹⁵In, 107 for ⁷¹Ga and 122 for ⁶⁷Zn, in mb (Pyykkö, Mol. Phys. 116, 1328, 2018), the last good to 8%. The cores are frozen, so their polarisation is left out. The atoms described are any H, any hydroxyl's O, the nearest metal to any H on metal and, where electrons are trapped, the nearby metal or pair of metals whose spheres gain most s electrons in r²SCAN. Beside an H, those must also match the metals that hold the electrons in our DFT code. If that leaves no O or no metal, the most changed one is added, which is that within 4 Å whose 1s level the defect moves most, up or down. In, Ga and Zn count as bonded to O within 2.65, 2.35 and 2.5 Å, and to H within 2.45, 2.2 and 2.25, and H to O within 1.3. Against PySCF's r²SCAN with all electrons in 11 small molecules, the gradients at In, Ga and Zn were on average 10 to 12% too small with the usual potentials, and 2 to 4% with semicore ones, which free the next s and p shells. With either they were about 4% too small at O, and 3% too large at H. In four cells of amorphous InGaZnO₄, semicore potentials raised In's by 10%, Ga's by 9% and Zn's by 4%. No value here is corrected for that. In five defects' cells with the usual potentials, a cutoff of 600 eV or four k-points moved an element's in r²SCAN by under 1% on average. No larger cell was tried, and no second code has repeated a film. Against seven measured couplings of Zn, Ga and O in crystalline oxides and hydroxides, r²SCAN's median miss was 20%, which misses our bar of 15%, LAK's 20% and HSE06's 18%. r²SCAN's were 20 to 26% too small at three Ga, 43% at the one Zn, and up to 17% too large at three O. With semicore potentials, which we tried afterwards, its median miss was 18%. We found none at In or H, or in a film. Sites with no such form, which can be most of them, give no value. Two sites that lead to one form count once, and a quantity is over those that have it in all its methods. The methods share their atoms, so they can agree on a difference that is only the sample's scatter."], "members": [{"member": "In:Ga:Zn = 1:0:1, cooled at 10 K/ps", "note": "Over 28 values, with a standard error of about 0.011. In 11, the form leaves a lasting rearrangement of the film. In 1, the form relaxes to another structure in HSE06. In 1, the form lies over another that a wider search found at its site.", "r²SCAN": 0.215, "LAK": 0.213, "HSE06": 0.216}, {"member": "In:Ga:Zn = 5:1:6, cooled at 10 K/ps", "note": "Over 30 values, with a standard error of about 0.009. In 6, the form leaves a lasting rearrangement of the film. In 3, the form lies over another that a wider search found at its site. In 1, the form relaxes to another structure in HSE06.", "r²SCAN": 0.24, "LAK": 0.238, "HSE06": 0.241}, {"member": "In:Ga:Zn = 2:1:3, cooled at 10 K/ps", "note": "Over 29 values, with a standard error of about 0.009. In 3, the form lies over another that a wider search found at its site. In 11, the form leaves a lasting rearrangement of the film.", "r²SCAN": 0.231, "LAK": 0.229, "HSE06": 0.232}, {"member": "In:Ga:Zn = 1:1:2, cooled at 30 K/ps", "note": "Over 34 values, with a standard error of about 0.008. In 3, the form lies over another that a wider search found at its site. In 7, the form leaves a lasting rearrangement of the film.", "r²SCAN": 0.237, "LAK": 0.236, "HSE06": 0.238}, {"member": "In:Ga:Zn = 0:1:1, cooled at 10 K/ps", "note": "Over 32 values, with a standard error of about 0.009. In 12, the form leaves a lasting rearrangement of the film. In 2, the form lies over another that a wider search found at its site.", "r²SCAN": 0.232, "LAK": 0.23, "HSE06": 0.233}], "agreement": {"margin": 0.015, "all methods": {"on_each_member's_sign": {"agree": 5, "disagree": 0}, "on_each_pair's_order": {"agree": 4, "disagree": 0, "too_close_to_tell": 6}}, "LAK against r²SCAN": {"on_each_member's_sign": {"agree": 5, "disagree": 0}, "on_each_pair's_order": {"agree": 4, "disagree": 0, "too_close_to_tell": 6}, "mean_difference": -0.0018, "mean_absolute_difference_as_percent_of_the_mean_size": 0.8, "mean_absolute_difference_in_changes_between_members_as_percent_of_their_mean_size": null}, "HSE06 against r²SCAN": {"on_each_member's_sign": {"agree": 5, "disagree": 0}, "on_each_pair's_order": {"agree": 4, "disagree": 0, "too_close_to_tell": 6}, "mean_difference": 0.001, "mean_absolute_difference_as_percent_of_the_mean_size": 0.4, "mean_absolute_difference_in_changes_between_members_as_percent_of_their_mean_size": null}}}, {"quantity": "the mean over a film of the size of ²H's C_Q at a hydroxyl's H at charge −1 (with two electrons trapped on metals), in MHz", "methods_and_checks": ["Plane-wave PAW DFT in VASP 6.6.1, with the potentials In_d, Ga_d_GW, Zn, O and H, at 450 eV, in a periodic amorphous cell of about 72 metal atoms, made self-consistent at the one k-point (¼, ¼, ¼). Each run begins with a rough one in PBEsol, which in a charged cell gives a BRMIX warning, as it starts from neutral atoms. Every run is a single point at a structure that r²SCAN relaxed in our DFT code, in a cell that a learned potential had quenched. A defect's structure is a minimum from a search about one site. It needn't be the lowest there, nor its charge the stable one. The cell has one defect for about 100 O, and a uniform background cancels any charge. Its O are matched to the perfect film's by the least movement, which also names any vacant site, and a distance from the defect is from the nearest of that site and its H. r²SCAN and LAK are meta-GGAs, and HSE06 is a screened hybrid. A quadrupole coupling, as NMR sees it, is C_Q = eQV_zz/h, where V_zz is the largest principal value in size of the electric field gradient at the nucleus, with the atoms at rest and no spin. η is that tensor's asymmetry, from 0 to 1, and near 1 the sign of C_Q means little. Q is 2.85783 for ²H, −25.58 for ¹⁷O, 772 for ¹¹⁵In, 107 for ⁷¹Ga and 122 for ⁶⁷Zn, in mb (Pyykkö, Mol. Phys. 116, 1328, 2018), the last good to 8%. The cores are frozen, so their polarisation is left out. The atoms described are any H, any hydroxyl's O, the nearest metal to any H on metal and, where electrons are trapped, the nearby metal or pair of metals whose spheres gain most s electrons in r²SCAN. Beside an H, those must also match the metals that hold the electrons in our DFT code. If that leaves no O or no metal, the most changed one is added, which is that within 4 Å whose 1s level the defect moves most, up or down. In, Ga and Zn count as bonded to O within 2.65, 2.35 and 2.5 Å, and to H within 2.45, 2.2 and 2.25, and H to O within 1.3. Against PySCF's r²SCAN with all electrons in 11 small molecules, the gradients at In, Ga and Zn were on average 10 to 12% too small with the usual potentials, and 2 to 4% with semicore ones, which free the next s and p shells. With either they were about 4% too small at O, and 3% too large at H. In four cells of amorphous InGaZnO₄, semicore potentials raised In's by 10%, Ga's by 9% and Zn's by 4%. No value here is corrected for that. In five defects' cells with the usual potentials, a cutoff of 600 eV or four k-points moved an element's in r²SCAN by under 1% on average. No larger cell was tried, and no second code has repeated a film. Against seven measured couplings of Zn, Ga and O in crystalline oxides and hydroxides, r²SCAN's median miss was 20%, which misses our bar of 15%, LAK's 20% and HSE06's 18%. r²SCAN's were 20 to 26% too small at three Ga, 43% at the one Zn, and up to 17% too large at three O. With semicore potentials, which we tried afterwards, its median miss was 18%. We found none at In or H, or in a film. Sites with no such form, which can be most of them, give no value. Two sites that lead to one form count once, and a quantity is over those that have it in all its methods. The methods share their atoms, so they can agree on a difference that is only the sample's scatter."], "members": [{"member": "In:Ga:Zn = 1:0:1, cooled at 10 K/ps", "note": "Over 30 values, with a standard error of about 0.009. In 16, the form leaves a lasting rearrangement of the film. In 30, the form is of a sort that in HSE06 is almost never as stable as charge +1, except in Ga-rich films with no In. In 24, the form is shallow in r²SCAN, and may ionise in a larger cell. In 6, the form lies over another that a wider search found at its site. In 1, the form relaxes to another structure in HSE06.", "r²SCAN": 0.232, "LAK": 0.23, "HSE06": 0.233}, {"member": "In:Ga:Zn = 5:1:6, cooled at 10 K/ps", "note": "Over 31 values, with a standard error of about 0.007. In 19, the form leaves a lasting rearrangement of the film. In 31, the form is of a sort that in HSE06 is almost never as stable as charge +1, except in Ga-rich films with no In. In 26, the form is shallow in r²SCAN, and may ionise in a larger cell. In 3, the form relaxes to another structure in HSE06. In 9, the form lies over another that a wider search found at its site.", "r²SCAN": 0.246, "LAK": 0.245, "HSE06": 0.247}, {"member": "In:Ga:Zn = 2:1:3, cooled at 10 K/ps", "note": "Over 29 values, with a standard error of about 0.011. In 18, the form leaves a lasting rearrangement of the film. In 29, the form is of a sort that in HSE06 is almost never as stable as charge +1, except in Ga-rich films with no In. In 16, the form is shallow in r²SCAN, and may ionise in a larger cell. In 6, the form lies over another that a wider search found at its site. In 2, the form relaxes to another structure in HSE06.", "r²SCAN": 0.216, "LAK": 0.214, "HSE06": 0.217}, {"member": "In:Ga:Zn = 1:1:2, cooled at 30 K/ps", "note": "Over 33 values, with a standard error of about 0.009. In 20, the form leaves a lasting rearrangement of the film. In 33, the form is of a sort that in HSE06 is almost never as stable as charge +1, except in Ga-rich films with no In. In 1, the form relaxes to another structure in HSE06. In 17, the form is shallow in r²SCAN, and may ionise in a larger cell. In 8, the form lies over another that a wider search found at its site.", "r²SCAN": 0.235, "LAK": 0.233, "HSE06": 0.236}, {"member": "In:Ga:Zn = 0:1:1, cooled at 10 K/ps", "note": "Over 33 values, with a standard error of about 0.009. In 21, the form leaves a lasting rearrangement of the film. In 33, the form is of a sort that in HSE06 is almost never as stable as charge +1, except in Ga-rich films with no In. In 6, the form lies over another that a wider search found at its site. In 2, the form is shallow in r²SCAN, and may ionise in a larger cell.", "r²SCAN": 0.233, "LAK": 0.232, "HSE06": 0.234}], "agreement": {"margin": 0.016, "all methods": {"on_each_member's_sign": {"agree": 5, "disagree": 0}, "on_each_pair's_order": {"agree": 3, "disagree": 0, "too_close_to_tell": 7}}, "LAK against r²SCAN": {"on_each_member's_sign": {"agree": 5, "disagree": 0}, "on_each_pair's_order": {"agree": 3, "disagree": 0, "too_close_to_tell": 7}, "mean_difference": -0.0016, "mean_absolute_difference_as_percent_of_the_mean_size": 0.7, "mean_absolute_difference_in_changes_between_members_as_percent_of_their_mean_size": null}, "HSE06 against r²SCAN": {"on_each_member's_sign": {"agree": 5, "disagree": 0}, "on_each_pair's_order": {"agree": 3, "disagree": 0, "too_close_to_tell": 7}, "mean_difference": 0.001, "mean_absolute_difference_as_percent_of_the_mean_size": 0.4, "mean_absolute_difference_in_changes_between_members_as_percent_of_their_mean_size": null}}}, {"quantity": "the mean over a film of the size of ²H's C_Q at an H on metal at charge −1, in MHz", "methods_and_checks": ["Plane-wave PAW DFT in VASP 6.6.1, with the potentials In_d, Ga_d_GW, Zn, O and H, at 450 eV, in a periodic amorphous cell of about 72 metal atoms, made self-consistent at the one k-point (¼, ¼, ¼). Each run begins with a rough one in PBEsol, which in a charged cell gives a BRMIX warning, as it starts from neutral atoms. Every run is a single point at a structure that r²SCAN relaxed in our DFT code, in a cell that a learned potential had quenched. A defect's structure is a minimum from a search about one site. It needn't be the lowest there, nor its charge the stable one. The cell has one defect for about 100 O, and a uniform background cancels any charge. Its O are matched to the perfect film's by the least movement, which also names any vacant site, and a distance from the defect is from the nearest of that site and its H. r²SCAN and LAK are meta-GGAs, and HSE06 is a screened hybrid. A quadrupole coupling, as NMR sees it, is C_Q = eQV_zz/h, where V_zz is the largest principal value in size of the electric field gradient at the nucleus, with the atoms at rest and no spin. η is that tensor's asymmetry, from 0 to 1, and near 1 the sign of C_Q means little. Q is 2.85783 for ²H, −25.58 for ¹⁷O, 772 for ¹¹⁵In, 107 for ⁷¹Ga and 122 for ⁶⁷Zn, in mb (Pyykkö, Mol. Phys. 116, 1328, 2018), the last good to 8%. The cores are frozen, so their polarisation is left out. The atoms described are any H, any hydroxyl's O, the nearest metal to any H on metal and, where electrons are trapped, the nearby metal or pair of metals whose spheres gain most s electrons in r²SCAN. Beside an H, those must also match the metals that hold the electrons in our DFT code. If that leaves no O or no metal, the most changed one is added, which is that within 4 Å whose 1s level the defect moves most, up or down. In, Ga and Zn count as bonded to O within 2.65, 2.35 and 2.5 Å, and to H within 2.45, 2.2 and 2.25, and H to O within 1.3. Against PySCF's r²SCAN with all electrons in 11 small molecules, the gradients at In, Ga and Zn were on average 10 to 12% too small with the usual potentials, and 2 to 4% with semicore ones, which free the next s and p shells. With either they were about 4% too small at O, and 3% too large at H. In four cells of amorphous InGaZnO₄, semicore potentials raised In's by 10%, Ga's by 9% and Zn's by 4%. No value here is corrected for that. In five defects' cells with the usual potentials, a cutoff of 600 eV or four k-points moved an element's in r²SCAN by under 1% on average. No larger cell was tried, and no second code has repeated a film. Against seven measured couplings of Zn, Ga and O in crystalline oxides and hydroxides, r²SCAN's median miss was 20%, which misses our bar of 15%, LAK's 20% and HSE06's 18%. r²SCAN's were 20 to 26% too small at three Ga, 43% at the one Zn, and up to 17% too large at three O. With semicore potentials, which we tried afterwards, its median miss was 18%. We found none at In or H, or in a film. Sites with no such form, which can be most of them, give no value. Two sites that lead to one form count once, and a quantity is over those that have it in all its methods. The methods share their atoms, so they can agree on a difference that is only the sample's scatter."], "members": [{"member": "In:Ga:Zn = 1:0:1, cooled at 10 K/ps", "note": "Over 29 values, with a standard error of about 0.003. In 29, the form is of a sort that usually isn't the lowest at this charge. In 11, the form leaves a lasting rearrangement of the film. In 1, the form is shallow in r²SCAN, and may ionise in a larger cell. In 1, the form lies over another that a wider search found at its site. In 1, the form relaxes to another structure in HSE06.", "r²SCAN": 0.055, "LAK": 0.057, "HSE06": 0.056}, {"member": "In:Ga:Zn = 5:1:6, cooled at 10 K/ps", "note": "Over 28 values, with a standard error of about 0.003. In 28, the form is of a sort that usually isn't the lowest at this charge. In 8, the form leaves a lasting rearrangement of the film.", "r²SCAN": 0.051, "LAK": 0.053, "HSE06": 0.053}, {"member": "In:Ga:Zn = 2:1:3, cooled at 10 K/ps", "note": "Over 28 values, with a standard error of about 0.003. In 13, the form leaves a lasting rearrangement of the film. In 28, the form is of a sort that usually isn't the lowest at this charge. In 1, the form relaxes to another structure in HSE06. In 1, the form lies over another that a wider search found at its site.", "r²SCAN": 0.062, "LAK": 0.064, "HSE06": 0.064}, {"member": "In:Ga:Zn = 1:1:2, cooled at 30 K/ps", "note": "Over 33 values, with a standard error of about 0.004. In 33, the form is of a sort that usually isn't the lowest at this charge. In 13, the form leaves a lasting rearrangement of the film. In 1, the form lies over another that a wider search found at its site.", "r²SCAN": 0.06, "LAK": 0.063, "HSE06": 0.062}, {"member": "In:Ga:Zn = 0:1:1, cooled at 10 K/ps", "note": "Over 34 values, with a standard error of about 0.003. In 9, the form leaves a lasting rearrangement of the film. In 34, the form is of a sort that usually isn't the lowest at this charge. In 1, the form relaxes to another structure in HSE06. In 2, the form lies over another that a wider search found at its site.", "r²SCAN": 0.063, "LAK": 0.066, "HSE06": 0.065}], "agreement": {"margin": 0.005, "all methods": {"on_each_member's_sign": {"agree": 5, "disagree": 0}, "on_each_pair's_order": {"agree": 5, "disagree": 0, "too_close_to_tell": 5}}, "LAK against r²SCAN": {"on_each_member's_sign": {"agree": 5, "disagree": 0}, "on_each_pair's_order": {"agree": 5, "disagree": 0, "too_close_to_tell": 5}, "mean_difference": 0.0024, "mean_absolute_difference_as_percent_of_the_mean_size": 4.1, "mean_absolute_difference_in_changes_between_members_as_percent_of_their_mean_size": 9.7}, "HSE06 against r²SCAN": {"on_each_member's_sign": {"agree": 5, "disagree": 0}, "on_each_pair's_order": {"agree": 5, "disagree": 0, "too_close_to_tell": 5}, "mean_difference": 0.0018, "mean_absolute_difference_as_percent_of_the_mean_size": 3.1, "mean_absolute_difference_in_changes_between_members_as_percent_of_their_mean_size": 6.5}}}, {"quantity": "the mean over a film of the size of ¹¹⁵In's C_Q at a metal with a share of the trapped electrons at charge −1 (with two electrons trapped on metals), in MHz", "methods_and_checks": ["Plane-wave PAW DFT in VASP 6.6.1, with the potentials In_d, Ga_d_GW, Zn, O and H, at 450 eV, in a periodic amorphous cell of about 72 metal atoms, made self-consistent at the one k-point (¼, ¼, ¼). Each run begins with a rough one in PBEsol, which in a charged cell gives a BRMIX warning, as it starts from neutral atoms. Every run is a single point at a structure that r²SCAN relaxed in our DFT code, in a cell that a learned potential had quenched. A defect's structure is a minimum from a search about one site. It needn't be the lowest there, nor its charge the stable one. The cell has one defect for about 100 O, and a uniform background cancels any charge. Its O are matched to the perfect film's by the least movement, which also names any vacant site, and a distance from the defect is from the nearest of that site and its H. r²SCAN and LAK are meta-GGAs, and HSE06 is a screened hybrid. A quadrupole coupling, as NMR sees it, is C_Q = eQV_zz/h, where V_zz is the largest principal value in size of the electric field gradient at the nucleus, with the atoms at rest and no spin. η is that tensor's asymmetry, from 0 to 1, and near 1 the sign of C_Q means little. Q is 2.85783 for ²H, −25.58 for ¹⁷O, 772 for ¹¹⁵In, 107 for ⁷¹Ga and 122 for ⁶⁷Zn, in mb (Pyykkö, Mol. Phys. 116, 1328, 2018), the last good to 8%. The cores are frozen, so their polarisation is left out. The atoms described are any H, any hydroxyl's O, the nearest metal to any H on metal and, where electrons are trapped, the nearby metal or pair of metals whose spheres gain most s electrons in r²SCAN. Beside an H, those must also match the metals that hold the electrons in our DFT code. If that leaves no O or no metal, the most changed one is added, which is that within 4 Å whose 1s level the defect moves most, up or down. In, Ga and Zn count as bonded to O within 2.65, 2.35 and 2.5 Å, and to H within 2.45, 2.2 and 2.25, and H to O within 1.3. Against PySCF's r²SCAN with all electrons in 11 small molecules, the gradients at In, Ga and Zn were on average 10 to 12% too small with the usual potentials, and 2 to 4% with semicore ones, which free the next s and p shells. With either they were about 4% too small at O, and 3% too large at H. In four cells of amorphous InGaZnO₄, semicore potentials raised In's by 10%, Ga's by 9% and Zn's by 4%. No value here is corrected for that. In five defects' cells with the usual potentials, a cutoff of 600 eV or four k-points moved an element's in r²SCAN by under 1% on average. No larger cell was tried, and no second code has repeated a film. Against seven measured couplings of Zn, Ga and O in crystalline oxides and hydroxides, r²SCAN's median miss was 20%, which misses our bar of 15%, LAK's 20% and HSE06's 18%. r²SCAN's were 20 to 26% too small at three Ga, 43% at the one Zn, and up to 17% too large at three O. With semicore potentials, which we tried afterwards, its median miss was 18%. We found none at In or H, or in a film. Sites with no such form, which can be most of them, give no value. Two sites that lead to one form count once, and a quantity is over those that have it in all its methods. The methods share their atoms, so they can agree on a difference that is only the sample's scatter."], "members": [{"member": "In:Ga:Zn = 1:0:1, cooled at 10 K/ps", "note": "Over 38 values, with a standard error of about 14. In 22, the form leaves a lasting rearrangement of the film. In 38, the form is of a sort that in HSE06 is almost never as stable as charge +1, except in Ga-rich films with no In. In 31, the form is shallow in r²SCAN, and may ionise in a larger cell. In 7, the form lies over another that a wider search found at its site. In 2, the form relaxes to another structure in HSE06.", "r²SCAN": 260.0, "LAK": 271.0}, {"member": "In:Ga:Zn = 5:1:6, cooled at 10 K/ps", "note": "Over 34 values, with a standard error of about 15. In 21, the form leaves a lasting rearrangement of the film. In 34, the form is of a sort that in HSE06 is almost never as stable as charge +1, except in Ga-rich films with no In. In 28, the form is shallow in r²SCAN, and may ionise in a larger cell. In 3, the form relaxes to another structure in HSE06. In 9, the form lies over another that a wider search found at its site.", "LAK": 301.0, "HSE06": 310.0}, {"member": "In:Ga:Zn = 2:1:3, cooled at 10 K/ps", "note": "Over 29 values, with a standard error of about 19. In 18, the form leaves a lasting rearrangement of the film. In 29, the form is of a sort that in HSE06 is almost never as stable as charge +1, except in Ga-rich films with no In. In 13, the form is shallow in r²SCAN, and may ionise in a larger cell. In 4, the form lies over another that a wider search found at its site. In 2, the form relaxes to another structure in HSE06.", "r²SCAN": 311.0, "LAK": 323.0}, {"member": "In:Ga:Zn = 1:1:2, cooled at 30 K/ps", "note": "Over 29 values, with a standard error of about 18. In 18, the form leaves a lasting rearrangement of the film. In 29, the form is of a sort that in HSE06 is almost never as stable as charge +1, except in Ga-rich films with no In. In 1, the form relaxes to another structure in HSE06. In 18, the form is shallow in r²SCAN, and may ionise in a larger cell. In 7, the form lies over another that a wider search found at its site."}]}, {"quantity": "the mean over a film of the size of ¹¹⁵In's C_Q at the most changed metal within 4 Å at charge +1, in MHz", "methods_and_checks": ["Plane-wave PAW DFT in VASP 6.6.1, with the potentials In_d, Ga_d_GW, Zn, O and H, at 450 eV, in a periodic amorphous cell of about 72 metal atoms, made self-consistent at the one k-point (¼, ¼, ¼). Each run begins with a rough one in PBEsol, which in a charged cell gives a BRMIX warning, as it starts from neutral atoms. Every run is a single point at a structure that r²SCAN relaxed in our DFT code, in a cell that a learned potential had quenched. A defect's structure is a minimum from a search about one site. It needn't be the lowest there, nor its charge the stable one. The cell has one defect for about 100 O, and a uniform background cancels any charge. Its O are matched to the perfect film's by the least movement, which also names any vacant site, and a distance from the defect is from the nearest of that site and its H. r²SCAN and LAK are meta-GGAs, and HSE06 is a screened hybrid. A quadrupole coupling, as NMR sees it, is C_Q = eQV_zz/h, where V_zz is the largest principal value in size of the electric field gradient at the nucleus, with the atoms at rest and no spin. η is that tensor's asymmetry, from 0 to 1, and near 1 the sign of C_Q means little. Q is 2.85783 for ²H, −25.58 for ¹⁷O, 772 for ¹¹⁵In, 107 for ⁷¹Ga and 122 for ⁶⁷Zn, in mb (Pyykkö, Mol. Phys. 116, 1328, 2018), the last good to 8%. The cores are frozen, so their polarisation is left out. The atoms described are any H, any hydroxyl's O, the nearest metal to any H on metal and, where electrons are trapped, the nearby metal or pair of metals whose spheres gain most s electrons in r²SCAN. Beside an H, those must also match the metals that hold the electrons in our DFT code. If that leaves no O or no metal, the most changed one is added, which is that within 4 Å whose 1s level the defect moves most, up or down. In, Ga and Zn count as bonded to O within 2.65, 2.35 and 2.5 Å, and to H within 2.45, 2.2 and 2.25, and H to O within 1.3. Against PySCF's r²SCAN with all electrons in 11 small molecules, the gradients at In, Ga and Zn were on average 10 to 12% too small with the usual potentials, and 2 to 4% with semicore ones, which free the next s and p shells. With either they were about 4% too small at O, and 3% too large at H. In four cells of amorphous InGaZnO₄, semicore potentials raised In's by 10%, Ga's by 9% and Zn's by 4%. No value here is corrected for that. In five defects' cells with the usual potentials, a cutoff of 600 eV or four k-points moved an element's in r²SCAN by under 1% on average. No larger cell was tried, and no second code has repeated a film. Against seven measured couplings of Zn, Ga and O in crystalline oxides and hydroxides, r²SCAN's median miss was 20%, which misses our bar of 15%, LAK's 20% and HSE06's 18%. r²SCAN's were 20 to 26% too small at three Ga, 43% at the one Zn, and up to 17% too large at three O. With semicore potentials, which we tried afterwards, its median miss was 18%. We found none at In or H, or in a film. Sites with no such form, which can be most of them, give no value. Two sites that lead to one form count once, and a quantity is over those that have it in all its methods. The methods share their atoms, so they can agree on a difference that is only the sample's scatter."], "members": [{"member": "In:Ga:Zn = 1:0:1, cooled at 10 K/ps", "note": "Over 14 values, with a standard error of about 23. In 7, the form leaves a lasting rearrangement of the film. In 1, the form lies over another that a wider search found at its site.", "LAK": 204.0, "HSE06": 217.0}, {"member": "In:Ga:Zn = 5:1:6, cooled at 10 K/ps", "note": "Over 13 values, with a standard error of about 18. In 3, the form leaves a lasting rearrangement of the film. In 3, the form lies over another that a wider search found at its site.", "r²SCAN": 224.0, "LAK": 222.0, "HSE06": 237.0}, {"member": "In:Ga:Zn = 2:1:3, cooled at 10 K/ps", "note": "Over 12 values, with a standard error of about 22. In 1, the form lies over another that a wider search found at its site. In 2, the form leaves a lasting rearrangement of the film.", "r²SCAN": 204.0, "LAK": 202.0, "HSE06": 216.0}, {"member": "In:Ga:Zn = 1:1:2, cooled at 30 K/ps", "note": "Over 6 values, with a standard error of about 37. In 2, the form leaves a lasting rearrangement of the film.", "r²SCAN": 189.0, "LAK": 188.0, "HSE06": 200.0}]}, {"quantity": "the mean over a film of the size of ¹¹⁵In's C_Q at the nearest metal to an H on metal at charge −1, in MHz", "methods_and_checks": ["Plane-wave PAW DFT in VASP 6.6.1, with the potentials In_d, Ga_d_GW, Zn, O and H, at 450 eV, in a periodic amorphous cell of about 72 metal atoms, made self-consistent at the one k-point (¼, ¼, ¼). Each run begins with a rough one in PBEsol, which in a charged cell gives a BRMIX warning, as it starts from neutral atoms. Every run is a single point at a structure that r²SCAN relaxed in our DFT code, in a cell that a learned potential had quenched. A defect's structure is a minimum from a search about one site. It needn't be the lowest there, nor its charge the stable one. The cell has one defect for about 100 O, and a uniform background cancels any charge. Its O are matched to the perfect film's by the least movement, which also names any vacant site, and a distance from the defect is from the nearest of that site and its H. r²SCAN and LAK are meta-GGAs, and HSE06 is a screened hybrid. A quadrupole coupling, as NMR sees it, is C_Q = eQV_zz/h, where V_zz is the largest principal value in size of the electric field gradient at the nucleus, with the atoms at rest and no spin. η is that tensor's asymmetry, from 0 to 1, and near 1 the sign of C_Q means little. Q is 2.85783 for ²H, −25.58 for ¹⁷O, 772 for ¹¹⁵In, 107 for ⁷¹Ga and 122 for ⁶⁷Zn, in mb (Pyykkö, Mol. Phys. 116, 1328, 2018), the last good to 8%. The cores are frozen, so their polarisation is left out. The atoms described are any H, any hydroxyl's O, the nearest metal to any H on metal and, where electrons are trapped, the nearby metal or pair of metals whose spheres gain most s electrons in r²SCAN. Beside an H, those must also match the metals that hold the electrons in our DFT code. If that leaves no O or no metal, the most changed one is added, which is that within 4 Å whose 1s level the defect moves most, up or down. In, Ga and Zn count as bonded to O within 2.65, 2.35 and 2.5 Å, and to H within 2.45, 2.2 and 2.25, and H to O within 1.3. Against PySCF's r²SCAN with all electrons in 11 small molecules, the gradients at In, Ga and Zn were on average 10 to 12% too small with the usual potentials, and 2 to 4% with semicore ones, which free the next s and p shells. With either they were about 4% too small at O, and 3% too large at H. In four cells of amorphous InGaZnO₄, semicore potentials raised In's by 10%, Ga's by 9% and Zn's by 4%. No value here is corrected for that. In five defects' cells with the usual potentials, a cutoff of 600 eV or four k-points moved an element's in r²SCAN by under 1% on average. No larger cell was tried, and no second code has repeated a film. Against seven measured couplings of Zn, Ga and O in crystalline oxides and hydroxides, r²SCAN's median miss was 20%, which misses our bar of 15%, LAK's 20% and HSE06's 18%. r²SCAN's were 20 to 26% too small at three Ga, 43% at the one Zn, and up to 17% too large at three O. With semicore potentials, which we tried afterwards, its median miss was 18%. We found none at In or H, or in a film. Sites with no such form, which can be most of them, give no value. Two sites that lead to one form count once, and a quantity is over those that have it in all its methods. The methods share their atoms, so they can agree on a difference that is only the sample's scatter."], "members": [{"member": "In:Ga:Zn = 1:0:1, cooled at 10 K/ps", "note": "Over 11 values, with a standard error of about 26. In 11, the form is of a sort that usually isn't the lowest at this charge. In 2, the form leaves a lasting rearrangement of the film. In 1, the form lies over another that a wider search found at its site. In 1, the form relaxes to another structure in HSE06."}, {"member": "In:Ga:Zn = 5:1:6, cooled at 10 K/ps", "note": "Over 9 values, with a standard error of about 10. In 9, the form is of a sort that usually isn't the lowest at this charge. In 2, the form leaves a lasting rearrangement of the film."}, {"member": "In:Ga:Zn = 2:1:3, cooled at 10 K/ps", "note": "Over 6 values, with a standard error of about 49. In 3, the form leaves a lasting rearrangement of the film. In 6, the form is of a sort that usually isn't the lowest at this charge."}]}, {"quantity": "the mean over a film of the size of ¹⁷O's C_Q at a hydroxyl's O at charge +1, in MHz", "methods_and_checks": ["Plane-wave PAW DFT in VASP 6.6.1, with the potentials In_d, Ga_d_GW, Zn, O and H, at 450 eV, in a periodic amorphous cell of about 72 metal atoms, made self-consistent at the one k-point (¼, ¼, ¼). Each run begins with a rough one in PBEsol, which in a charged cell gives a BRMIX warning, as it starts from neutral atoms. Every run is a single point at a structure that r²SCAN relaxed in our DFT code, in a cell that a learned potential had quenched. A defect's structure is a minimum from a search about one site. It needn't be the lowest there, nor its charge the stable one. The cell has one defect for about 100 O, and a uniform background cancels any charge. Its O are matched to the perfect film's by the least movement, which also names any vacant site, and a distance from the defect is from the nearest of that site and its H. r²SCAN and LAK are meta-GGAs, and HSE06 is a screened hybrid. A quadrupole coupling, as NMR sees it, is C_Q = eQV_zz/h, where V_zz is the largest principal value in size of the electric field gradient at the nucleus, with the atoms at rest and no spin. η is that tensor's asymmetry, from 0 to 1, and near 1 the sign of C_Q means little. Q is 2.85783 for ²H, −25.58 for ¹⁷O, 772 for ¹¹⁵In, 107 for ⁷¹Ga and 122 for ⁶⁷Zn, in mb (Pyykkö, Mol. Phys. 116, 1328, 2018), the last good to 8%. The cores are frozen, so their polarisation is left out. The atoms described are any H, any hydroxyl's O, the nearest metal to any H on metal and, where electrons are trapped, the nearby metal or pair of metals whose spheres gain most s electrons in r²SCAN. Beside an H, those must also match the metals that hold the electrons in our DFT code. If that leaves no O or no metal, the most changed one is added, which is that within 4 Å whose 1s level the defect moves most, up or down. In, Ga and Zn count as bonded to O within 2.65, 2.35 and 2.5 Å, and to H within 2.45, 2.2 and 2.25, and H to O within 1.3. Against PySCF's r²SCAN with all electrons in 11 small molecules, the gradients at In, Ga and Zn were on average 10 to 12% too small with the usual potentials, and 2 to 4% with semicore ones, which free the next s and p shells. With either they were about 4% too small at O, and 3% too large at H. In four cells of amorphous InGaZnO₄, semicore potentials raised In's by 10%, Ga's by 9% and Zn's by 4%. No value here is corrected for that. In five defects' cells with the usual potentials, a cutoff of 600 eV or four k-points moved an element's in r²SCAN by under 1% on average. No larger cell was tried, and no second code has repeated a film. Against seven measured couplings of Zn, Ga and O in crystalline oxides and hydroxides, r²SCAN's median miss was 20%, which misses our bar of 15%, LAK's 20% and HSE06's 18%. r²SCAN's were 20 to 26% too small at three Ga, 43% at the one Zn, and up to 17% too large at three O. With semicore potentials, which we tried afterwards, its median miss was 18%. We found none at In or H, or in a film. Sites with no such form, which can be most of them, give no value. Two sites that lead to one form count once, and a quantity is over those that have it in all its methods. The methods share their atoms, so they can agree on a difference that is only the sample's scatter."], "members": [{"member": "In:Ga:Zn = 1:0:1, cooled at 10 K/ps", "note": "Over 28 values, with a standard error of about 0.22. In 11, the form leaves a lasting rearrangement of the film. In 1, the form relaxes to another structure in HSE06. In 1, the form lies over another that a wider search found at its site.", "r²SCAN": 4.72, "LAK": 4.93, "HSE06": 4.77}, {"member": "In:Ga:Zn = 5:1:6, cooled at 10 K/ps", "note": "Over 30 values, with a standard error of about 0.21. In 6, the form leaves a lasting rearrangement of the film. In 3, the form lies over another that a wider search found at its site. In 1, the form relaxes to another structure in HSE06.", "r²SCAN": 5.32, "LAK": 5.59, "HSE06": 5.34}, {"member": "In:Ga:Zn = 2:1:3, cooled at 10 K/ps", "note": "Over 29 values, with a standard error of about 0.18. In 3, the form lies over another that a wider search found at its site. In 11, the form leaves a lasting rearrangement of the film.", "r²SCAN": 5.12, "LAK": 5.37, "HSE06": 5.16}, {"member": "In:Ga:Zn = 1:1:2, cooled at 30 K/ps", "note": "Over 34 values, with a standard error of about 0.20. In 3, the form lies over another that a wider search found at its site. In 7, the form leaves a lasting rearrangement of the film.", "r²SCAN": 5.5, "LAK": 5.7, "HSE06": 5.56}, {"member": "In:Ga:Zn = 0:1:1, cooled at 10 K/ps", "note": "Over 32 values, with a standard error of about 0.20. In 12, the form leaves a lasting rearrangement of the film. In 2, the form lies over another that a wider search found at its site.", "r²SCAN": 5.92, "LAK": 5.97, "HSE06": 6.02}], "agreement": {"margin": 0.31, "all methods": {"on_each_member's_sign": {"agree": 5, "disagree": 0}, "on_each_pair's_order": {"agree": 7, "disagree": 0, "too_close_to_tell": 3}}, "LAK against r²SCAN": {"on_each_member's_sign": {"agree": 5, "disagree": 0}, "on_each_pair's_order": {"agree": 7, "disagree": 0, "too_close_to_tell": 3}, "mean_difference": 0.196, "mean_absolute_difference_as_percent_of_the_mean_size": 3.7, "mean_absolute_difference_in_changes_between_members_as_percent_of_their_mean_size": 17.6}, "HSE06 against r²SCAN": {"on_each_member's_sign": {"agree": 5, "disagree": 0}, "on_each_pair's_order": {"agree": 8, "disagree": 0, "too_close_to_tell": 2}, "mean_difference": 0.054, "mean_absolute_difference_as_percent_of_the_mean_size": 1.0, "mean_absolute_difference_in_changes_between_members_as_percent_of_their_mean_size": 6.5}}}, {"quantity": "the mean over a film of the size of ¹⁷O's C_Q at a hydroxyl's O at charge −1 (with two electrons trapped on metals), in MHz", "methods_and_checks": ["Plane-wave PAW DFT in VASP 6.6.1, with the potentials In_d, Ga_d_GW, Zn, O and H, at 450 eV, in a periodic amorphous cell of about 72 metal atoms, made self-consistent at the one k-point (¼, ¼, ¼). Each run begins with a rough one in PBEsol, which in a charged cell gives a BRMIX warning, as it starts from neutral atoms. Every run is a single point at a structure that r²SCAN relaxed in our DFT code, in a cell that a learned potential had quenched. A defect's structure is a minimum from a search about one site. It needn't be the lowest there, nor its charge the stable one. The cell has one defect for about 100 O, and a uniform background cancels any charge. Its O are matched to the perfect film's by the least movement, which also names any vacant site, and a distance from the defect is from the nearest of that site and its H. r²SCAN and LAK are meta-GGAs, and HSE06 is a screened hybrid. A quadrupole coupling, as NMR sees it, is C_Q = eQV_zz/h, where V_zz is the largest principal value in size of the electric field gradient at the nucleus, with the atoms at rest and no spin. η is that tensor's asymmetry, from 0 to 1, and near 1 the sign of C_Q means little. Q is 2.85783 for ²H, −25.58 for ¹⁷O, 772 for ¹¹⁵In, 107 for ⁷¹Ga and 122 for ⁶⁷Zn, in mb (Pyykkö, Mol. Phys. 116, 1328, 2018), the last good to 8%. The cores are frozen, so their polarisation is left out. The atoms described are any H, any hydroxyl's O, the nearest metal to any H on metal and, where electrons are trapped, the nearby metal or pair of metals whose spheres gain most s electrons in r²SCAN. Beside an H, those must also match the metals that hold the electrons in our DFT code. If that leaves no O or no metal, the most changed one is added, which is that within 4 Å whose 1s level the defect moves most, up or down. In, Ga and Zn count as bonded to O within 2.65, 2.35 and 2.5 Å, and to H within 2.45, 2.2 and 2.25, and H to O within 1.3. Against PySCF's r²SCAN with all electrons in 11 small molecules, the gradients at In, Ga and Zn were on average 10 to 12% too small with the usual potentials, and 2 to 4% with semicore ones, which free the next s and p shells. With either they were about 4% too small at O, and 3% too large at H. In four cells of amorphous InGaZnO₄, semicore potentials raised In's by 10%, Ga's by 9% and Zn's by 4%. No value here is corrected for that. In five defects' cells with the usual potentials, a cutoff of 600 eV or four k-points moved an element's in r²SCAN by under 1% on average. No larger cell was tried, and no second code has repeated a film. Against seven measured couplings of Zn, Ga and O in crystalline oxides and hydroxides, r²SCAN's median miss was 20%, which misses our bar of 15%, LAK's 20% and HSE06's 18%. r²SCAN's were 20 to 26% too small at three Ga, 43% at the one Zn, and up to 17% too large at three O. With semicore potentials, which we tried afterwards, its median miss was 18%. We found none at In or H, or in a film. Sites with no such form, which can be most of them, give no value. Two sites that lead to one form count once, and a quantity is over those that have it in all its methods. The methods share their atoms, so they can agree on a difference that is only the sample's scatter."], "members": [{"member": "In:Ga:Zn = 1:0:1, cooled at 10 K/ps", "note": "Over 30 values, with a standard error of about 0.21. In 16, the form leaves a lasting rearrangement of the film. In 30, the form is of a sort that in HSE06 is almost never as stable as charge +1, except in Ga-rich films with no In. In 24, the form is shallow in r²SCAN, and may ionise in a larger cell. In 6, the form lies over another that a wider search found at its site. In 1, the form relaxes to another structure in HSE06.", "r²SCAN": 5.25, "LAK": 5.46, "HSE06": 5.31}, {"member": "In:Ga:Zn = 5:1:6, cooled at 10 K/ps", "note": "Over 31 values, with a standard error of about 0.20. In 19, the form leaves a lasting rearrangement of the film. In 31, the form is of a sort that in HSE06 is almost never as stable as charge +1, except in Ga-rich films with no In. In 26, the form is shallow in r²SCAN, and may ionise in a larger cell. In 3, the form relaxes to another structure in HSE06. In 9, the form lies over another that a wider search found at its site.", "r²SCAN": 5.45, "LAK": 5.71, "HSE06": 5.51}, {"member": "In:Ga:Zn = 2:1:3, cooled at 10 K/ps", "note": "Over 29 values, with a standard error of about 0.27. In 18, the form leaves a lasting rearrangement of the film. In 29, the form is of a sort that in HSE06 is almost never as stable as charge +1, except in Ga-rich films with no In. In 16, the form is shallow in r²SCAN, and may ionise in a larger cell. In 6, the form lies over another that a wider search found at its site. In 2, the form relaxes to another structure in HSE06.", "r²SCAN": 4.96, "LAK": 5.21, "HSE06": 5.01}, {"member": "In:Ga:Zn = 1:1:2, cooled at 30 K/ps", "note": "Over 33 values, with a standard error of about 0.18. In 20, the form leaves a lasting rearrangement of the film. In 33, the form is of a sort that in HSE06 is almost never as stable as charge +1, except in Ga-rich films with no In. In 1, the form relaxes to another structure in HSE06. In 17, the form is shallow in r²SCAN, and may ionise in a larger cell. In 8, the form lies over another that a wider search found at its site.", "r²SCAN": 5.43, "LAK": 5.66, "HSE06": 5.49}, {"member": "In:Ga:Zn = 0:1:1, cooled at 10 K/ps", "note": "Over 33 values, with a standard error of about 0.22. In 21, the form leaves a lasting rearrangement of the film. In 33, the form is of a sort that in HSE06 is almost never as stable as charge +1, except in Ga-rich films with no In. In 6, the form lies over another that a wider search found at its site. In 2, the form is shallow in r²SCAN, and may ionise in a larger cell.", "r²SCAN": 5.54, "LAK": 5.67, "HSE06": 5.62}], "agreement": {"margin": 0.38, "all methods": {"on_each_member's_sign": {"agree": 5, "disagree": 0}, "on_each_pair's_order": {"agree": 3, "disagree": 0, "too_close_to_tell": 7}}, "LAK against r²SCAN": {"on_each_member's_sign": {"agree": 5, "disagree": 0}, "on_each_pair's_order": {"agree": 3, "disagree": 0, "too_close_to_tell": 7}, "mean_difference": 0.216, "mean_absolute_difference_as_percent_of_the_mean_size": 4.1, "mean_absolute_difference_in_changes_between_members_as_percent_of_their_mean_size": null}, "HSE06 against r²SCAN": {"on_each_member's_sign": {"agree": 5, "disagree": 0}, "on_each_pair's_order": {"agree": 3, "disagree": 0, "too_close_to_tell": 7}, "mean_difference": 0.062, "mean_absolute_difference_as_percent_of_the_mean_size": 1.2, "mean_absolute_difference_in_changes_between_members_as_percent_of_their_mean_size": null}}}, {"quantity": "the mean over a film of the size of ¹⁷O's C_Q at the most changed O within 4 Å at charge −1, in MHz", "methods_and_checks": ["Plane-wave PAW DFT in VASP 6.6.1, with the potentials In_d, Ga_d_GW, Zn, O and H, at 450 eV, in a periodic amorphous cell of about 72 metal atoms, made self-consistent at the one k-point (¼, ¼, ¼). Each run begins with a rough one in PBEsol, which in a charged cell gives a BRMIX warning, as it starts from neutral atoms. Every run is a single point at a structure that r²SCAN relaxed in our DFT code, in a cell that a learned potential had quenched. A defect's structure is a minimum from a search about one site. It needn't be the lowest there, nor its charge the stable one. The cell has one defect for about 100 O, and a uniform background cancels any charge. Its O are matched to the perfect film's by the least movement, which also names any vacant site, and a distance from the defect is from the nearest of that site and its H. r²SCAN and LAK are meta-GGAs, and HSE06 is a screened hybrid. A quadrupole coupling, as NMR sees it, is C_Q = eQV_zz/h, where V_zz is the largest principal value in size of the electric field gradient at the nucleus, with the atoms at rest and no spin. η is that tensor's asymmetry, from 0 to 1, and near 1 the sign of C_Q means little. Q is 2.85783 for ²H, −25.58 for ¹⁷O, 772 for ¹¹⁵In, 107 for ⁷¹Ga and 122 for ⁶⁷Zn, in mb (Pyykkö, Mol. Phys. 116, 1328, 2018), the last good to 8%. The cores are frozen, so their polarisation is left out. The atoms described are any H, any hydroxyl's O, the nearest metal to any H on metal and, where electrons are trapped, the nearby metal or pair of metals whose spheres gain most s electrons in r²SCAN. Beside an H, those must also match the metals that hold the electrons in our DFT code. If that leaves no O or no metal, the most changed one is added, which is that within 4 Å whose 1s level the defect moves most, up or down. In, Ga and Zn count as bonded to O within 2.65, 2.35 and 2.5 Å, and to H within 2.45, 2.2 and 2.25, and H to O within 1.3. Against PySCF's r²SCAN with all electrons in 11 small molecules, the gradients at In, Ga and Zn were on average 10 to 12% too small with the usual potentials, and 2 to 4% with semicore ones, which free the next s and p shells. With either they were about 4% too small at O, and 3% too large at H. In four cells of amorphous InGaZnO₄, semicore potentials raised In's by 10%, Ga's by 9% and Zn's by 4%. No value here is corrected for that. In five defects' cells with the usual potentials, a cutoff of 600 eV or four k-points moved an element's in r²SCAN by under 1% on average. No larger cell was tried, and no second code has repeated a film. Against seven measured couplings of Zn, Ga and O in crystalline oxides and hydroxides, r²SCAN's median miss was 20%, which misses our bar of 15%, LAK's 20% and HSE06's 18%. r²SCAN's were 20 to 26% too small at three Ga, 43% at the one Zn, and up to 17% too large at three O. With semicore potentials, which we tried afterwards, its median miss was 18%. We found none at In or H, or in a film. Sites with no such form, which can be most of them, give no value. Two sites that lead to one form count once, and a quantity is over those that have it in all its methods. The methods share their atoms, so they can agree on a difference that is only the sample's scatter."], "members": [{"member": "In:Ga:Zn = 1:0:1, cooled at 10 K/ps", "note": "Over 29 values, with a standard error of about 0.23. In 29, the form is of a sort that usually isn't the lowest at this charge. In 11, the form leaves a lasting rearrangement of the film. In 1, the form is shallow in r²SCAN, and may ionise in a larger cell. In 1, the form lies over another that a wider search found at its site. In 1, the form relaxes to another structure in HSE06.", "r²SCAN": 3.57, "LAK": 3.34, "HSE06": 3.75}, {"member": "In:Ga:Zn = 5:1:6, cooled at 10 K/ps", "note": "Over 28 values, with a standard error of about 0.22. In 28, the form is of a sort that usually isn't the lowest at this charge. In 8, the form leaves a lasting rearrangement of the film.", "r²SCAN": 3.19, "LAK": 3.0, "HSE06": 3.34}, {"member": "In:Ga:Zn = 2:1:3, cooled at 10 K/ps", "note": "Over 28 values, with a standard error of about 0.23. In 13, the form leaves a lasting rearrangement of the film. In 28, the form is of a sort that usually isn't the lowest at this charge. In 1, the form relaxes to another structure in HSE06. In 1, the form lies over another that a wider search found at its site.", "r²SCAN": 3.69, "LAK": 3.48, "HSE06": 3.86}, {"member": "In:Ga:Zn = 1:1:2, cooled at 30 K/ps", "note": "Over 33 values, with a standard error of about 0.22. In 33, the form is of a sort that usually isn't the lowest at this charge. In 13, the form leaves a lasting rearrangement of the film. In 1, the form lies over another that a wider search found at its site.", "r²SCAN": 3.5, "LAK": 3.28, "HSE06": 3.66}, {"member": "In:Ga:Zn = 0:1:1, cooled at 10 K/ps", "note": "Over 34 values, with a standard error of about 0.18. In 9, the form leaves a lasting rearrangement of the film. In 34, the form is of a sort that usually isn't the lowest at this charge. In 1, the form relaxes to another structure in HSE06. In 2, the form lies over another that a wider search found at its site.", "r²SCAN": 3.91, "LAK": 3.69, "HSE06": 4.04}], "agreement": {"margin": 0.32, "all methods": {"on_each_member's_sign": {"agree": 5, "disagree": 0}, "on_each_pair's_order": {"agree": 4, "disagree": 0, "too_close_to_tell": 6}}, "LAK against r²SCAN": {"on_each_member's_sign": {"agree": 5, "disagree": 0}, "on_each_pair's_order": {"agree": 5, "disagree": 0, "too_close_to_tell": 5}, "mean_difference": -0.214, "mean_absolute_difference_as_percent_of_the_mean_size": 6.0, "mean_absolute_difference_in_changes_between_members_as_percent_of_their_mean_size": 5.5}, "HSE06 against r²SCAN": {"on_each_member's_sign": {"agree": 5, "disagree": 0}, "on_each_pair's_order": {"agree": 4, "disagree": 0, "too_close_to_tell": 6}, "mean_difference": 0.158, "mean_absolute_difference_as_percent_of_the_mean_size": 4.4, "mean_absolute_difference_in_changes_between_members_as_percent_of_their_mean_size": 7.4}}}, {"quantity": "the mean over a film of the size of ⁶⁷Zn's C_Q at a metal with a share of the trapped electrons at charge −1 (with two electrons trapped on metals), in MHz", "methods_and_checks": ["Plane-wave PAW DFT in VASP 6.6.1, with the potentials In_d, Ga_d_GW, Zn, O and H, at 450 eV, in a periodic amorphous cell of about 72 metal atoms, made self-consistent at the one k-point (¼, ¼, ¼). Each run begins with a rough one in PBEsol, which in a charged cell gives a BRMIX warning, as it starts from neutral atoms. Every run is a single point at a structure that r²SCAN relaxed in our DFT code, in a cell that a learned potential had quenched. A defect's structure is a minimum from a search about one site. It needn't be the lowest there, nor its charge the stable one. The cell has one defect for about 100 O, and a uniform background cancels any charge. Its O are matched to the perfect film's by the least movement, which also names any vacant site, and a distance from the defect is from the nearest of that site and its H. r²SCAN and LAK are meta-GGAs, and HSE06 is a screened hybrid. A quadrupole coupling, as NMR sees it, is C_Q = eQV_zz/h, where V_zz is the largest principal value in size of the electric field gradient at the nucleus, with the atoms at rest and no spin. η is that tensor's asymmetry, from 0 to 1, and near 1 the sign of C_Q means little. Q is 2.85783 for ²H, −25.58 for ¹⁷O, 772 for ¹¹⁵In, 107 for ⁷¹Ga and 122 for ⁶⁷Zn, in mb (Pyykkö, Mol. Phys. 116, 1328, 2018), the last good to 8%. The cores are frozen, so their polarisation is left out. The atoms described are any H, any hydroxyl's O, the nearest metal to any H on metal and, where electrons are trapped, the nearby metal or pair of metals whose spheres gain most s electrons in r²SCAN. Beside an H, those must also match the metals that hold the electrons in our DFT code. If that leaves no O or no metal, the most changed one is added, which is that within 4 Å whose 1s level the defect moves most, up or down. In, Ga and Zn count as bonded to O within 2.65, 2.35 and 2.5 Å, and to H within 2.45, 2.2 and 2.25, and H to O within 1.3. Against PySCF's r²SCAN with all electrons in 11 small molecules, the gradients at In, Ga and Zn were on average 10 to 12% too small with the usual potentials, and 2 to 4% with semicore ones, which free the next s and p shells. With either they were about 4% too small at O, and 3% too large at H. In four cells of amorphous InGaZnO₄, semicore potentials raised In's by 10%, Ga's by 9% and Zn's by 4%. No value here is corrected for that. In five defects' cells with the usual potentials, a cutoff of 600 eV or four k-points moved an element's in r²SCAN by under 1% on average. No larger cell was tried, and no second code has repeated a film. Against seven measured couplings of Zn, Ga and O in crystalline oxides and hydroxides, r²SCAN's median miss was 20%, which misses our bar of 15%, LAK's 20% and HSE06's 18%. r²SCAN's were 20 to 26% too small at three Ga, 43% at the one Zn, and up to 17% too large at three O. With semicore potentials, which we tried afterwards, its median miss was 18%. We found none at In or H, or in a film. Sites with no such form, which can be most of them, give no value. Two sites that lead to one form count once, and a quantity is over those that have it in all its methods. The methods share their atoms, so they can agree on a difference that is only the sample's scatter."], "members": [{"member": "In:Ga:Zn = 1:0:1, cooled at 10 K/ps", "note": "Over 13 values, with a standard error of about 1.7. In 8, the form leaves a lasting rearrangement of the film. In 13, the form is of a sort that in HSE06 is almost never as stable as charge +1, except in Ga-rich films with no In. In 10, the form is shallow in r²SCAN, and may ionise in a larger cell. In 3, the form lies over another that a wider search found at its site.", "r²SCAN": 16.5, "LAK": 17.0, "HSE06": 17.2}, {"member": "In:Ga:Zn = 5:1:6, cooled at 10 K/ps", "note": "Over 12 values, with a standard error of about 1.3. In 8, the form leaves a lasting rearrangement of the film. In 12, the form is of a sort that in HSE06 is almost never as stable as charge +1, except in Ga-rich films with no In. In 11, the form is shallow in r²SCAN, and may ionise in a larger cell. In 2, the form relaxes to another structure in HSE06. In 1, the form lies over another that a wider search found at its site.", "r²SCAN": 17.0, "LAK": 17.5, "HSE06": 17.9}, {"member": "In:Ga:Zn = 2:1:3, cooled at 10 K/ps", "note": "Over 12 values, with a standard error of about 2.5. In 9, the form is shallow in r²SCAN, and may ionise in a larger cell. In 6, the form leaves a lasting rearrangement of the film. In 12, the form is of a sort that in HSE06 is almost never as stable as charge +1, except in Ga-rich films with no In. In 2, the form lies over another that a wider search found at its site.", "LAK": 21.2, "HSE06": 21.4}, {"member": "In:Ga:Zn = 1:1:2, cooled at 30 K/ps", "note": "Over 11 values, with a standard error of about 1.9. In 5, the form lies over another that a wider search found at its site. In 11, the form is of a sort that in HSE06 is almost never as stable as charge +1, except in Ga-rich films with no In. In 7, the form leaves a lasting rearrangement of the film. In 3, the form is shallow in r²SCAN, and may ionise in a larger cell.", "r²SCAN": 21.7, "LAK": 22.3, "HSE06": 22.6}, {"member": "In:Ga:Zn = 0:1:1, cooled at 10 K/ps", "note": "Over 27 values, with a standard error of about 2.0. In 7, the form lies over another that a wider search found at its site. In 27, the form is of a sort that in HSE06 is almost never as stable as charge +1, except in Ga-rich films with no In. In 3, the form is shallow in r²SCAN, and may ionise in a larger cell. In 19, the form leaves a lasting rearrangement of the film.", "r²SCAN": 27.0, "LAK": 27.7, "HSE06": 28.2}]}, {"quantity": "the mean over a film of the size of ⁶⁷Zn's C_Q at the most changed metal within 4 Å at charge +1, in MHz", "methods_and_checks": ["Plane-wave PAW DFT in VASP 6.6.1, with the potentials In_d, Ga_d_GW, Zn, O and H, at 450 eV, in a periodic amorphous cell of about 72 metal atoms, made self-consistent at the one k-point (¼, ¼, ¼). Each run begins with a rough one in PBEsol, which in a charged cell gives a BRMIX warning, as it starts from neutral atoms. Every run is a single point at a structure that r²SCAN relaxed in our DFT code, in a cell that a learned potential had quenched. A defect's structure is a minimum from a search about one site. It needn't be the lowest there, nor its charge the stable one. The cell has one defect for about 100 O, and a uniform background cancels any charge. Its O are matched to the perfect film's by the least movement, which also names any vacant site, and a distance from the defect is from the nearest of that site and its H. r²SCAN and LAK are meta-GGAs, and HSE06 is a screened hybrid. A quadrupole coupling, as NMR sees it, is C_Q = eQV_zz/h, where V_zz is the largest principal value in size of the electric field gradient at the nucleus, with the atoms at rest and no spin. η is that tensor's asymmetry, from 0 to 1, and near 1 the sign of C_Q means little. Q is 2.85783 for ²H, −25.58 for ¹⁷O, 772 for ¹¹⁵In, 107 for ⁷¹Ga and 122 for ⁶⁷Zn, in mb (Pyykkö, Mol. Phys. 116, 1328, 2018), the last good to 8%. The cores are frozen, so their polarisation is left out. The atoms described are any H, any hydroxyl's O, the nearest metal to any H on metal and, where electrons are trapped, the nearby metal or pair of metals whose spheres gain most s electrons in r²SCAN. Beside an H, those must also match the metals that hold the electrons in our DFT code. If that leaves no O or no metal, the most changed one is added, which is that within 4 Å whose 1s level the defect moves most, up or down. In, Ga and Zn count as bonded to O within 2.65, 2.35 and 2.5 Å, and to H within 2.45, 2.2 and 2.25, and H to O within 1.3. Against PySCF's r²SCAN with all electrons in 11 small molecules, the gradients at In, Ga and Zn were on average 10 to 12% too small with the usual potentials, and 2 to 4% with semicore ones, which free the next s and p shells. With either they were about 4% too small at O, and 3% too large at H. In four cells of amorphous InGaZnO₄, semicore potentials raised In's by 10%, Ga's by 9% and Zn's by 4%. No value here is corrected for that. In five defects' cells with the usual potentials, a cutoff of 600 eV or four k-points moved an element's in r²SCAN by under 1% on average. No larger cell was tried, and no second code has repeated a film. Against seven measured couplings of Zn, Ga and O in crystalline oxides and hydroxides, r²SCAN's median miss was 20%, which misses our bar of 15%, LAK's 20% and HSE06's 18%. r²SCAN's were 20 to 26% too small at three Ga, 43% at the one Zn, and up to 17% too large at three O. With semicore potentials, which we tried afterwards, its median miss was 18%. We found none at In or H, or in a film. Sites with no such form, which can be most of them, give no value. Two sites that lead to one form count once, and a quantity is over those that have it in all its methods. The methods share their atoms, so they can agree on a difference that is only the sample's scatter."], "members": [{"member": "In:Ga:Zn = 1:0:1, cooled at 10 K/ps", "note": "Over 14 values, with a standard error of about 3.4. In 4, the form leaves a lasting rearrangement of the film. In 1, the form relaxes to another structure in HSE06.", "r²SCAN": 27.6, "LAK": 28.2, "HSE06": 28.2}, {"member": "In:Ga:Zn = 5:1:6, cooled at 10 K/ps", "note": "Over 17 values, with a standard error of about 1.7. In 3, the form leaves a lasting rearrangement of the film. In 1, the form relaxes to another structure in HSE06.", "r²SCAN": 23.0, "LAK": 23.5, "HSE06": 23.5}, {"member": "In:Ga:Zn = 2:1:3, cooled at 10 K/ps", "note": "Over 13 values, with a standard error of about 2.0. In 1, the form lies over another that a wider search found at its site. In 8, the form leaves a lasting rearrangement of the film.", "r²SCAN": 22.3, "LAK": 22.7, "HSE06": 23.1}, {"member": "In:Ga:Zn = 1:1:2, cooled at 30 K/ps", "note": "Over 17 values, with a standard error of about 2.2. In 3, the form lies over another that a wider search found at its site. In 4, the form leaves a lasting rearrangement of the film.", "r²SCAN": 23.0, "LAK": 23.4, "HSE06": 23.6}, {"member": "In:Ga:Zn = 0:1:1, cooled at 10 K/ps", "note": "Over 14 values, with a standard error of about 3.2. In 5, the form leaves a lasting rearrangement of the film. In 2, the form lies over another that a wider search found at its site.", "r²SCAN": 29.5, "LAK": 29.9, "HSE06": 30.1}], "agreement": {"margin": 4.9, "all methods": {"on_each_member's_sign": {"agree": 5, "disagree": 0}, "on_each_pair's_order": {"agree": 4, "disagree": 0, "too_close_to_tell": 6}}, "LAK against r²SCAN": {"on_each_member's_sign": {"agree": 5, "disagree": 0}, "on_each_pair's_order": {"agree": 4, "disagree": 0, "too_close_to_tell": 6}, "mean_difference": 0.46, "mean_absolute_difference_as_percent_of_the_mean_size": 1.8, "mean_absolute_difference_in_changes_between_members_as_percent_of_their_mean_size": null}, "HSE06 against r²SCAN": {"on_each_member's_sign": {"agree": 5, "disagree": 0}, "on_each_pair's_order": {"agree": 4, "disagree": 0, "too_close_to_tell": 6}, "mean_difference": 0.62, "mean_absolute_difference_as_percent_of_the_mean_size": 2.5, "mean_absolute_difference_in_changes_between_members_as_percent_of_their_mean_size": null}}}, {"quantity": "the mean over a film of the size of ⁶⁷Zn's C_Q at the nearest metal to an H on metal at charge −1, in MHz", "methods_and_checks": ["Plane-wave PAW DFT in VASP 6.6.1, with the potentials In_d, Ga_d_GW, Zn, O and H, at 450 eV, in a periodic amorphous cell of about 72 metal atoms, made self-consistent at the one k-point (¼, ¼, ¼). Each run begins with a rough one in PBEsol, which in a charged cell gives a BRMIX warning, as it starts from neutral atoms. Every run is a single point at a structure that r²SCAN relaxed in our DFT code, in a cell that a learned potential had quenched. A defect's structure is a minimum from a search about one site. It needn't be the lowest there, nor its charge the stable one. The cell has one defect for about 100 O, and a uniform background cancels any charge. Its O are matched to the perfect film's by the least movement, which also names any vacant site, and a distance from the defect is from the nearest of that site and its H. r²SCAN and LAK are meta-GGAs, and HSE06 is a screened hybrid. A quadrupole coupling, as NMR sees it, is C_Q = eQV_zz/h, where V_zz is the largest principal value in size of the electric field gradient at the nucleus, with the atoms at rest and no spin. η is that tensor's asymmetry, from 0 to 1, and near 1 the sign of C_Q means little. Q is 2.85783 for ²H, −25.58 for ¹⁷O, 772 for ¹¹⁵In, 107 for ⁷¹Ga and 122 for ⁶⁷Zn, in mb (Pyykkö, Mol. Phys. 116, 1328, 2018), the last good to 8%. The cores are frozen, so their polarisation is left out. The atoms described are any H, any hydroxyl's O, the nearest metal to any H on metal and, where electrons are trapped, the nearby metal or pair of metals whose spheres gain most s electrons in r²SCAN. Beside an H, those must also match the metals that hold the electrons in our DFT code. If that leaves no O or no metal, the most changed one is added, which is that within 4 Å whose 1s level the defect moves most, up or down. In, Ga and Zn count as bonded to O within 2.65, 2.35 and 2.5 Å, and to H within 2.45, 2.2 and 2.25, and H to O within 1.3. Against PySCF's r²SCAN with all electrons in 11 small molecules, the gradients at In, Ga and Zn were on average 10 to 12% too small with the usual potentials, and 2 to 4% with semicore ones, which free the next s and p shells. With either they were about 4% too small at O, and 3% too large at H. In four cells of amorphous InGaZnO₄, semicore potentials raised In's by 10%, Ga's by 9% and Zn's by 4%. No value here is corrected for that. In five defects' cells with the usual potentials, a cutoff of 600 eV or four k-points moved an element's in r²SCAN by under 1% on average. No larger cell was tried, and no second code has repeated a film. Against seven measured couplings of Zn, Ga and O in crystalline oxides and hydroxides, r²SCAN's median miss was 20%, which misses our bar of 15%, LAK's 20% and HSE06's 18%. r²SCAN's were 20 to 26% too small at three Ga, 43% at the one Zn, and up to 17% too large at three O. With semicore potentials, which we tried afterwards, its median miss was 18%. We found none at In or H, or in a film. Sites with no such form, which can be most of them, give no value. Two sites that lead to one form count once, and a quantity is over those that have it in all its methods. The methods share their atoms, so they can agree on a difference that is only the sample's scatter."], "members": [{"member": "In:Ga:Zn = 1:0:1, cooled at 10 K/ps", "note": "Over 18 values, with a standard error of about 1.5. In 18, the form is of a sort that usually isn't the lowest at this charge. In 9, the form leaves a lasting rearrangement of the film. In 1, the form is shallow in r²SCAN, and may ionise in a larger cell."}, {"member": "In:Ga:Zn = 5:1:6, cooled at 10 K/ps", "note": "Over 18 values, with a standard error of about 1.6. In 18, the form is of a sort that usually isn't the lowest at this charge. In 6, the form leaves a lasting rearrangement of the film."}, {"member": "In:Ga:Zn = 2:1:3, cooled at 10 K/ps", "note": "Over 17 values, with a standard error of about 1.7. In 17, the form is of a sort that usually isn't the lowest at this charge. In 1, the form relaxes to another structure in HSE06. In 8, the form leaves a lasting rearrangement of the film.", "r²SCAN": 19.1, "LAK": 19.5}, {"member": "In:Ga:Zn = 1:1:2, cooled at 30 K/ps", "note": "Over 22 values, with a standard error of about 2.0. In 22, the form is of a sort that usually isn't the lowest at this charge. In 8, the form leaves a lasting rearrangement of the film. In 1, the form lies over another that a wider search found at its site."}, {"member": "In:Ga:Zn = 0:1:1, cooled at 10 K/ps", "note": "Over 25 values, with a standard error of about 1.2. In 6, the form leaves a lasting rearrangement of the film. In 25, the form is of a sort that usually isn't the lowest at this charge. In 1, the form relaxes to another structure in HSE06.", "r²SCAN": 22.9, "LAK": 23.4, "HSE06": 23.8}]}, {"quantity": "the mean over a film of the size of ⁷¹Ga's C_Q at a metal with a share of the trapped electrons at charge −1 (with two electrons trapped on metals), in MHz", "methods_and_checks": ["Plane-wave PAW DFT in VASP 6.6.1, with the potentials In_d, Ga_d_GW, Zn, O and H, at 450 eV, in a periodic amorphous cell of about 72 metal atoms, made self-consistent at the one k-point (¼, ¼, ¼). Each run begins with a rough one in PBEsol, which in a charged cell gives a BRMIX warning, as it starts from neutral atoms. Every run is a single point at a structure that r²SCAN relaxed in our DFT code, in a cell that a learned potential had quenched. A defect's structure is a minimum from a search about one site. It needn't be the lowest there, nor its charge the stable one. The cell has one defect for about 100 O, and a uniform background cancels any charge. Its O are matched to the perfect film's by the least movement, which also names any vacant site, and a distance from the defect is from the nearest of that site and its H. r²SCAN and LAK are meta-GGAs, and HSE06 is a screened hybrid. A quadrupole coupling, as NMR sees it, is C_Q = eQV_zz/h, where V_zz is the largest principal value in size of the electric field gradient at the nucleus, with the atoms at rest and no spin. η is that tensor's asymmetry, from 0 to 1, and near 1 the sign of C_Q means little. Q is 2.85783 for ²H, −25.58 for ¹⁷O, 772 for ¹¹⁵In, 107 for ⁷¹Ga and 122 for ⁶⁷Zn, in mb (Pyykkö, Mol. Phys. 116, 1328, 2018), the last good to 8%. The cores are frozen, so their polarisation is left out. The atoms described are any H, any hydroxyl's O, the nearest metal to any H on metal and, where electrons are trapped, the nearby metal or pair of metals whose spheres gain most s electrons in r²SCAN. Beside an H, those must also match the metals that hold the electrons in our DFT code. If that leaves no O or no metal, the most changed one is added, which is that within 4 Å whose 1s level the defect moves most, up or down. In, Ga and Zn count as bonded to O within 2.65, 2.35 and 2.5 Å, and to H within 2.45, 2.2 and 2.25, and H to O within 1.3. Against PySCF's r²SCAN with all electrons in 11 small molecules, the gradients at In, Ga and Zn were on average 10 to 12% too small with the usual potentials, and 2 to 4% with semicore ones, which free the next s and p shells. With either they were about 4% too small at O, and 3% too large at H. In four cells of amorphous InGaZnO₄, semicore potentials raised In's by 10%, Ga's by 9% and Zn's by 4%. No value here is corrected for that. In five defects' cells with the usual potentials, a cutoff of 600 eV or four k-points moved an element's in r²SCAN by under 1% on average. No larger cell was tried, and no second code has repeated a film. Against seven measured couplings of Zn, Ga and O in crystalline oxides and hydroxides, r²SCAN's median miss was 20%, which misses our bar of 15%, LAK's 20% and HSE06's 18%. r²SCAN's were 20 to 26% too small at three Ga, 43% at the one Zn, and up to 17% too large at three O. With semicore potentials, which we tried afterwards, its median miss was 18%. We found none at In or H, or in a film. Sites with no such form, which can be most of them, give no value. Two sites that lead to one form count once, and a quantity is over those that have it in all its methods. The methods share their atoms, so they can agree on a difference that is only the sample's scatter."], "members": [{"member": "In:Ga:Zn = 2:1:3, cooled at 10 K/ps", "note": "Over 5 values, with a standard error of about 3.6. In 1, the form is shallow in r²SCAN, and may ionise in a larger cell. In 4, the form leaves a lasting rearrangement of the film. In 2, the form lies over another that a wider search found at its site. In 5, the form is of a sort that in HSE06 is almost never as stable as charge +1, except in Ga-rich films with no In.", "r²SCAN": 22.6, "LAK": 24.2, "HSE06": 23.9}, {"member": "In:Ga:Zn = 1:1:2, cooled at 30 K/ps", "note": "Over 8 values, with a standard error of about 2.3. In 6, the form leaves a lasting rearrangement of the film. In 8, the form is of a sort that in HSE06 is almost never as stable as charge +1, except in Ga-rich films with no In. In 1, the form relaxes to another structure in HSE06. In 2, the form is shallow in r²SCAN, and may ionise in a larger cell.", "r²SCAN": 21.2, "LAK": 22.0, "HSE06": 22.3}, {"member": "In:Ga:Zn = 0:1:1, cooled at 10 K/ps", "note": "Over 38 values, with a standard error of about 1.2. In 23, the form leaves a lasting rearrangement of the film. In 38, the form is of a sort that in HSE06 is almost never as stable as charge +1, except in Ga-rich films with no In. In 1, the form is shallow in r²SCAN, and may ionise in a larger cell. In 5, the form lies over another that a wider search found at its site.", "r²SCAN": 26.1, "LAK": 27.2, "HSE06": 27.3}], "agreement": {"margin": 5.1, "all methods": {"on_each_member's_sign": {"agree": 3, "disagree": 0}, "on_each_pair's_order": {"agree": 0, "disagree": 0, "too_close_to_tell": 3}}, "LAK against r²SCAN": {"on_each_member's_sign": {"agree": 3, "disagree": 0}, "on_each_pair's_order": {"agree": 0, "disagree": 0, "too_close_to_tell": 3}, "mean_difference": 1.17, "mean_absolute_difference_as_percent_of_the_mean_size": 5.0, "mean_absolute_difference_in_changes_between_members_as_percent_of_their_mean_size": null}, "HSE06 against r²SCAN": {"on_each_member's_sign": {"agree": 3, "disagree": 0}, "on_each_pair's_order": {"agree": 0, "disagree": 0, "too_close_to_tell": 3}, "mean_difference": 1.2, "mean_absolute_difference_as_percent_of_the_mean_size": 5.2, "mean_absolute_difference_in_changes_between_members_as_percent_of_their_mean_size": null}}}, {"quantity": "the mean over a film of the size of ⁷¹Ga's C_Q at the most changed metal within 4 Å at charge +1, in MHz", "methods_and_checks": ["Plane-wave PAW DFT in VASP 6.6.1, with the potentials In_d, Ga_d_GW, Zn, O and H, at 450 eV, in a periodic amorphous cell of about 72 metal atoms, made self-consistent at the one k-point (¼, ¼, ¼). Each run begins with a rough one in PBEsol, which in a charged cell gives a BRMIX warning, as it starts from neutral atoms. Every run is a single point at a structure that r²SCAN relaxed in our DFT code, in a cell that a learned potential had quenched. A defect's structure is a minimum from a search about one site. It needn't be the lowest there, nor its charge the stable one. The cell has one defect for about 100 O, and a uniform background cancels any charge. Its O are matched to the perfect film's by the least movement, which also names any vacant site, and a distance from the defect is from the nearest of that site and its H. r²SCAN and LAK are meta-GGAs, and HSE06 is a screened hybrid. A quadrupole coupling, as NMR sees it, is C_Q = eQV_zz/h, where V_zz is the largest principal value in size of the electric field gradient at the nucleus, with the atoms at rest and no spin. η is that tensor's asymmetry, from 0 to 1, and near 1 the sign of C_Q means little. Q is 2.85783 for ²H, −25.58 for ¹⁷O, 772 for ¹¹⁵In, 107 for ⁷¹Ga and 122 for ⁶⁷Zn, in mb (Pyykkö, Mol. Phys. 116, 1328, 2018), the last good to 8%. The cores are frozen, so their polarisation is left out. The atoms described are any H, any hydroxyl's O, the nearest metal to any H on metal and, where electrons are trapped, the nearby metal or pair of metals whose spheres gain most s electrons in r²SCAN. Beside an H, those must also match the metals that hold the electrons in our DFT code. If that leaves no O or no metal, the most changed one is added, which is that within 4 Å whose 1s level the defect moves most, up or down. In, Ga and Zn count as bonded to O within 2.65, 2.35 and 2.5 Å, and to H within 2.45, 2.2 and 2.25, and H to O within 1.3. Against PySCF's r²SCAN with all electrons in 11 small molecules, the gradients at In, Ga and Zn were on average 10 to 12% too small with the usual potentials, and 2 to 4% with semicore ones, which free the next s and p shells. With either they were about 4% too small at O, and 3% too large at H. In four cells of amorphous InGaZnO₄, semicore potentials raised In's by 10%, Ga's by 9% and Zn's by 4%. No value here is corrected for that. In five defects' cells with the usual potentials, a cutoff of 600 eV or four k-points moved an element's in r²SCAN by under 1% on average. No larger cell was tried, and no second code has repeated a film. Against seven measured couplings of Zn, Ga and O in crystalline oxides and hydroxides, r²SCAN's median miss was 20%, which misses our bar of 15%, LAK's 20% and HSE06's 18%. r²SCAN's were 20 to 26% too small at three Ga, 43% at the one Zn, and up to 17% too large at three O. With semicore potentials, which we tried afterwards, its median miss was 18%. We found none at In or H, or in a film. Sites with no such form, which can be most of them, give no value. Two sites that lead to one form count once, and a quantity is over those that have it in all its methods. The methods share their atoms, so they can agree on a difference that is only the sample's scatter."], "members": [{"member": "In:Ga:Zn = 2:1:3, cooled at 10 K/ps", "note": "Over 4 values, with a standard error of about 1.6. In 1, the form leaves a lasting rearrangement of the film. In 1, the form lies over another that a wider search found at its site.", "r²SCAN": 24.9, "LAK": 25.2, "HSE06": 25.9}, {"member": "In:Ga:Zn = 1:1:2, cooled at 30 K/ps", "note": "Over 11 values, with a standard error of about 1.8. In 1, the form leaves a lasting rearrangement of the film.", "LAK": 17.2, "HSE06": 17.9}, {"member": "In:Ga:Zn = 0:1:1, cooled at 10 K/ps", "note": "Over 18 values, with a standard error of about 1.6. In 7, the form leaves a lasting rearrangement of the film.", "r²SCAN": 16.0, "LAK": 16.2}]}, {"quantity": "the mean over a film of the size of ⁷¹Ga's C_Q at the nearest metal to an H on metal at charge −1, in MHz", "methods_and_checks": ["Plane-wave PAW DFT in VASP 6.6.1, with the potentials In_d, Ga_d_GW, Zn, O and H, at 450 eV, in a periodic amorphous cell of about 72 metal atoms, made self-consistent at the one k-point (¼, ¼, ¼). Each run begins with a rough one in PBEsol, which in a charged cell gives a BRMIX warning, as it starts from neutral atoms. Every run is a single point at a structure that r²SCAN relaxed in our DFT code, in a cell that a learned potential had quenched. A defect's structure is a minimum from a search about one site. It needn't be the lowest there, nor its charge the stable one. The cell has one defect for about 100 O, and a uniform background cancels any charge. Its O are matched to the perfect film's by the least movement, which also names any vacant site, and a distance from the defect is from the nearest of that site and its H. r²SCAN and LAK are meta-GGAs, and HSE06 is a screened hybrid. A quadrupole coupling, as NMR sees it, is C_Q = eQV_zz/h, where V_zz is the largest principal value in size of the electric field gradient at the nucleus, with the atoms at rest and no spin. η is that tensor's asymmetry, from 0 to 1, and near 1 the sign of C_Q means little. Q is 2.85783 for ²H, −25.58 for ¹⁷O, 772 for ¹¹⁵In, 107 for ⁷¹Ga and 122 for ⁶⁷Zn, in mb (Pyykkö, Mol. Phys. 116, 1328, 2018), the last good to 8%. The cores are frozen, so their polarisation is left out. The atoms described are any H, any hydroxyl's O, the nearest metal to any H on metal and, where electrons are trapped, the nearby metal or pair of metals whose spheres gain most s electrons in r²SCAN. Beside an H, those must also match the metals that hold the electrons in our DFT code. If that leaves no O or no metal, the most changed one is added, which is that within 4 Å whose 1s level the defect moves most, up or down. In, Ga and Zn count as bonded to O within 2.65, 2.35 and 2.5 Å, and to H within 2.45, 2.2 and 2.25, and H to O within 1.3. Against PySCF's r²SCAN with all electrons in 11 small molecules, the gradients at In, Ga and Zn were on average 10 to 12% too small with the usual potentials, and 2 to 4% with semicore ones, which free the next s and p shells. With either they were about 4% too small at O, and 3% too large at H. In four cells of amorphous InGaZnO₄, semicore potentials raised In's by 10%, Ga's by 9% and Zn's by 4%. No value here is corrected for that. In five defects' cells with the usual potentials, a cutoff of 600 eV or four k-points moved an element's in r²SCAN by under 1% on average. No larger cell was tried, and no second code has repeated a film. Against seven measured couplings of Zn, Ga and O in crystalline oxides and hydroxides, r²SCAN's median miss was 20%, which misses our bar of 15%, LAK's 20% and HSE06's 18%. r²SCAN's were 20 to 26% too small at three Ga, 43% at the one Zn, and up to 17% too large at three O. With semicore potentials, which we tried afterwards, its median miss was 18%. We found none at In or H, or in a film. Sites with no such form, which can be most of them, give no value. Two sites that lead to one form count once, and a quantity is over those that have it in all its methods. The methods share their atoms, so they can agree on a difference that is only the sample's scatter."], "members": [{"member": "In:Ga:Zn = 2:1:3, cooled at 10 K/ps", "note": "Over 5 values, with a standard error of about 3.2. In 5, the form is of a sort that usually isn't the lowest at this charge. In 1, the form lies over another that a wider search found at its site. In 2, the form leaves a lasting rearrangement of the film."}, {"member": "In:Ga:Zn = 1:1:2, cooled at 30 K/ps", "note": "Over 9 values, with a standard error of about 0.7. In 9, the form is of a sort that usually isn't the lowest at this charge. In 3, the form leaves a lasting rearrangement of the film.", "r²SCAN": 17.5, "LAK": 17.6, "HSE06": 18.0}, {"member": "In:Ga:Zn = 0:1:1, cooled at 10 K/ps", "note": "Over 9 values, with a standard error of about 3.3. In 9, the form is of a sort that usually isn't the lowest at this charge. In 3, the form leaves a lasting rearrangement of the film. In 2, the form lies over another that a wider search found at its site.", "r²SCAN": 26.0, "LAK": 26.2, "HSE06": 26.8}]}]}